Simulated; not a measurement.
{"formula": "AcMnO2S", "space_group": "Cmcm", "property": "effective masses", "method": {"name": "r²SCAN without spin–orbit coupling or phonons, as the bare bands' conductivity masses, averaged over each edge's carriers at 300 K", "program": "The DFT code and BoltzTraP2 26.3.1"}, "notes": ["A carrier's mass is the harmonic mean over directions.", "The distance to the next band is the least at one k-point, among the states within 0.1 eV of the edge.", "The masses are averaged over magnetic domains.", "The moments are held in their order, which a real crystal may have lost at 300 K. Another order, even of nearly the same energy, can halve or double a heavy mass.", "The remaining notes are on the crystal's structure and ground state.", "r²SCAN can choose the wrong magnetic order, or give one to a crystal that really has none."], "caution": "Some of these results are doubtful; see the notes after them.", "structure": {"cell": {"a": 5.739, "b": 11.878, "c": 5.395}, "sites": [["Mn", "4c", 0, 0.003, 0.25], ["Ac", "4c", 0, 0.6388, 0.25], ["O", "8e", 0.2304, 0, 0], ["S", "4c", 0, 0.2317, 0.25]], "relaxed_in": "r²SCAN", "starting_structure": "a calculated one from the Alexandria database"}, "values": {"electron_mass_mₑ": 2.8, "electron_masses_by_direction_mₑ": {"along c": 1.1, "along a": 5.6, "along b": 32}, "electron_density_of_states_mass_mₑ": 7.8, "effective_density_of_conduction_states_at_300_K_per_cm3": 5.5e+20, "distance_to_the_next_conduction_band_of_its_spin_eV": 0.0, "hole_mass_mₑ": 3.1, "hole_masses_by_direction_mₑ": {"along c": 1.8, "along b": 3.0, "along a": 12}, "hole_density_of_states_mass_mₑ": 6.2, "effective_density_of_valence_states_at_300_K_per_cm3": 3.9e+20, "distance_to_the_next_valence_band_of_its_spin_eV": 0.0}, "ground_state": {"method": "r²SCAN", "program": "dft", "energy_above_hull_meV_per_atom": 11, "magnetic_order": "antiferromagnetic"}, "notes_on_the_results": {"notes": ["Two bands of one spin meet at the conduction bottom, to within 5 meV.", "The magnetic cell is twice as large as the crystal's primitive cell. That folds the bands, so the next band can be the same one, brought from another wavevector.", "The remaining notes are on the crystal's structure and ground state.", "Without a U, the gap in r²SCAN of a compound with moments on an open d shell can be several times too narrow."], "on_the_method": {"known_error": "We have no test on magnets or on bands as narrow as its holes', whose masses depend strongly on the functional, and whose real carriers often hop as small polarons."}}, "run_times": {"this_property": ["r²SCAN single point with band energies, 7 runs (20 atoms, 120 k-points, spin-polarised): from 85 s (bands at 14 k-points) to 3.6 min (bands at 258 k-points) on 16 vCPUs (Intel Xeon), summing to 18 min.", "BoltzTraP2, band interpolation and Boltzmann transport (20 atoms, 16 bands, 553 irreducible k-points): 22 s on 4 vCPUs (AMD EPYC).", "Together these used 4.8 vCPU-hours."]}}